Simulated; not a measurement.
{"formula": "HgCdSeS", "space_group": "R3m", "property": "surface energy and band edges", "of": {"face": "(1 1 -2 0)", "termination": "HgCdSeS, with HgCdSeS at 2.12 Å beneath it as cut"}, "method": {"name": "r²SCAN+rVV10 on a slab, with HSE06 for the band edges that are marked so", "program": "dft", "known_error": "In our tests on ten faces, ionisation energies were on average 0.4 eV off in HSE06 and 0.8 in r²SCAN, and up to 1.1 and 1.7 too low (MgO), and seven faces' affinities 0.3 and 0.4 eV off on average, and up to 0.9 and 1.2; the surface energy is untested."}, "notes": ["The cut breaks 3.9 Cd–S (2.56 Å) and 3.9 Hg–Se (2.64 Å) bonds per nm², for the two new faces together.", "The slab is bare and stoichiometric. A learned potential (PET-OMat) chose its cut and starting positions, from which r²SCAN+rVV10 relaxed it, with its middle held. A reconstruction may have been missed.", "The remaining notes are on the crystal's structure and ground state.", "The ground state's two gaps alone don't show whether spin–orbit coupling has inverted the bands."], "caution": "Some of these results are doubtful; see the notes after them.", "structure": {"cell": {"a": 4.239, "c": 20.782}, "sites": [["Hg", "3a", 0, 0, 0], ["Cd", "3a", 0, 0, 0.4917], ["Se", "3a", 0, 0, 0.6192], ["S", "3a", 0, 0, 0.1227]], "relaxed_in": "r²SCAN+rVV10", "starting_structure": "a calculated one from the Alexandria database", "slab": {"atoms": 40, "thickness_A": 21.2, "surface_cell": {"a": 7.34, "b": 7.35, "gamma": 70.5}}}, "values": {"surface_energy_J_per_m2": 0.41, "ionisation_energy_eV": 5.56, "electron_affinity_eV": 5.4, "ionisation_energy_hse06_eV": 5.84, "electron_affinity_hse06_eV": 5.15, "gap_at_face_eV": 0.17, "tensile_surface_stress_averaged_over_directions_N_per_m": 0.4, "outer_atoms_move_out_from_slab_middle_A": {"Hg": -0.44, "Cd": -0.65, "Se": 0.4, "S": -0.02}}, "ground_state": {"method": "r²SCAN+rVV10", "program": "dft", "energy_above_hull_meV_per_atom": 37, "magnetic_order": "none"}, "notes_on_the_results": {"notes": ["The values leave out spin–orbit coupling, which takes the crystal's gap from 0.17 to 0.09 eV, and can move both band edges. If it inverts the bands, the real face may have states that cross the gap.", "The remaining notes are on the crystal's structure and ground state.", "In r²SCAN+rVV10, a gap as narrow as this crystal's is often half the real one, or less."]}, "run_times": {"this_property": ["The learned potential PET-OMat, first guess at the structure, which DFT may not use (4 atoms): 7 s on 4 vCPUs (Intel Xeon).", "The learned potential PET-OMat, screening and relaxations of candidate slabs, 4 runs (at most 128 atoms): from 33 s (1 face) to 4.4 min (12 faces) on 16 vCPUs, summing to 6.8 min.", "r²SCAN+rVV10 relaxation in a fixed cell, 8 runs (cell with vacuum): from 31 s (28 atoms, 9 k-points, 6 steps) to 97 s (40 atoms, 12 k-points, 6 steps) on 16 vCPUs (AMD EPYC), summing to 8.4 min.", "r²SCAN+rVV10 single point, 22 runs: from 23 s (28 atoms, 8 k-points, cell with vacuum) to 4.0 min (56 atoms, 49 k-points, cell with vacuum) on 16 vCPUs (AMD EPYC), summing to 26 min.", "r²SCAN+rVV10 single point, 7 runs: from 15 s (4 atoms, 256 k-points) to 1.8 min (4 atoms, 2,002 k-points) on 4 vCPUs (AMD EPYC), summing to 5.5 min.", "r²SCAN+rVV10 single point with band energies, 4 runs (cell with vacuum): from 78 s (28 atoms, 28 k-points, bands at 26 k-points) to 1.8 min (40 atoms, 21 k-points, bands at 21 k-points) on 16 vCPUs (AMD EPYC), summing to 6.0 min.", "r²SCAN+rVV10 single point with band energies (4 atoms, 196 k-points, bands at 1 k-point): 10 s on 4 vCPUs (AMD EPYC).", "HSE06 single point with band energies, 2 runs (4 atoms, 196 k-points): 17 s (bands at 1 k-point) and 19 s (bands at 3 k-points) on 16 vCPUs (AMD EPYC).", "HSE06 single point, 3 runs (28 atoms, cell with vacuum): from 13 min (9 k-points) to 20 min (8 k-points) on 16 vCPUs, summing to 49 min.", "Together these used 26 vCPU-hours.", "These runs were for 7 cuts of its faces together."]}}